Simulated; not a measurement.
{"formula": "Sr2TiO(PO4)2", "space_group": "Cc", "property": "point defect", "of": {"defect": "Li on Sr's site", "site": ["Sr", "4a", 0, 0.3758, 0.5]}, "method": {"name": "r²SCAN supercell at one k-point, searched from several starting structures in PBEsol, corrected for its size, and set against HSE06's band edges", "program": "VASP 6.6.1, with our DFT code for the band edges and the permittivity, and pydefect 0.10.1 for the correction", "known_error": "Twenty-four acceptors' levels were 0.26 eV from measured ones on average, and mostly too deep, and localised holes were up to 0.8 eV too deep; formation energies were 0.5 eV off for Schottky and Frenkel pairs, nearly all in halides, and a like calculation of neutral oxygen vacancies was 0.8 eV off."}, "notes": ["Charges from +1 to −1 were calculated, in a supercell of 84 atoms whose images lie 9.8 Å apart. There, at one mean-value k-point, away from Γ, VASP relaxed eleven defect structures with PBEsol, and then, with r²SCAN, the best at each charge that the defect held. A relaxation stops, often at its first step in the second functional, once it is predicted to gain under 4 meV more in the first or 8 meV in the second, and that gain is counted. One that runs out of steps may have up to 50 meV left. The size correction (after Kumagai and Oba) uses a static permittivity of 12 to 22 by axis. Of two sites it is on the one that is lowest at a charge of −1, by 0.11 eV in PBEsol. Its other charges were started only there, and on another site its levels may differ.", "Only the nearest neighbours are listed, so longer bonds may be left out. In such a compound of Ti, HSE06's gap may be too wide as well as too narrow, and the levels' depths err with it. The edges' error also passes into the formation energies of charged states, and of those with a shallow or localised carrier.", "The remaining notes are on the crystal's structure and ground state.", "In a wide-gap oxide of Ti, V, Nb, Ta, Mo or W, the gap in r²SCAN is typically 0 to 15% below the measured edge of absorption, by our tests."], "caution": "Some of these results are doubtful; see the notes after them.", "values": {"host_band_gap_eV": 4.54, "stable_charges": [0, -1], "further_charges_may_be_stable": true, "transition_levels": [{"charges": "0/-1", "above_valence_band_eV": 1.37, "below_conduction_band_eV": 3.16, "kind": "hole localised at the defect"}], "formation_energy_with_fermi_level_at_valence_band_top_eV": {"0": 2.04, "-1": 3.41}, "formation_energy_with_fermi_level_in_mid_gap_eV": 1.14, "growth_for_these_energies": {"favours_the_defect": "most", "chemical_potentials_from_elements_at_0_K_eV": {"Li": -3.44, "Sr": -6.87}, "in_equilibrium_with": ["O₂ gas at 1000 K and 1 bar", "solid SrTi(PO₄)₂ from the Materials Project", "solid Li₃PO₄ from the Materials Project", "solid LiTiO(PO₄) from the Materials Project"]}, "unpaired_electrons": {"0": 1, "-1": 0}, "capture_of_a_carrier": {"charge_before": 0, "captures": "electron", "zero_phonon_line_eV": 3.16, "relaxation_energy_eV": 1.38, "mean_phonon_energy_meV": 77, "huang_rhys_factor": 17.9, "classical_barrier_to_nonradiative_capture_eV": 0.57, "emission_peak_if_radiative_eV": 1.78, "emission_width_at_300_K_eV": 0.81}}, "structure": {"cell": {"a": 7.376, "b": 15.866, "c": 6.767, "beta": 120.54}, "sites": [["Sr", "4a", -0.0018, 0.0444, -0.0021], ["Sr", "4a", 0, 0.3758, 0.5], ["Ti", "4a", 0.2342, 0.2474, 0.2357], ["P", "4a", -0.0007, 0.1626, 0.5003], ["P", "4a", -0.0006, 0.4236, 0.0001], ["O", "4a", 0.0017, 0.2075, 0.0037], ["O", "4a", 0.11, 0.1068, 0.7135], ["O", "4a", 0.1219, 0.3643, 0.214], ["O", "4a", 0.1563, 0.2224, 0.4769], ["O", "4a", 0.1628, 0.4769, 0.9858], ["O", "4a", 0.3371, 0.0233, 0.5168], ["O", "4a", 0.3433, 0.2771, 0.0221], ["O", "4a", 0.3774, 0.1349, 0.2853], ["O", "4a", 0.3889, 0.3935, 0.7876]], "relaxed_in": "r²SCAN", "starting_structure": "a calculated one from the Materials Project"}, "ground_state": {"method": "r²SCAN", "program": "our DFT code", "energy_above_hull_meV_per_atom": 0, "magnetic_order": "none"}, "notes_on_the_results": {"notes": ["Aligned by the mean electrostatic potential, HSE06's valence-band top lies 0.79 eV below r²SCAN's, and its conduction-band bottom 0.48 eV above r²SCAN's, whose gap is 3.26 eV with the supercell's settings. Unless it is said below, a deep level stays put while those edges move, so its depth changes by that edge's shift.", "At the level (0/−1) the hole is localised on a single O (one with 1 P and 2 Sr neighbours). Its energy is taken from the orbital that it empties, in the distorted cell with that orbital filled, since r²SCAN would spread it out, and moves with the valence-band top from r²SCAN to HSE06. It isn't known whether the defect can turn positive, since no starting structure put a second hole into the first one's distortion.", "At a charge of −1, it has 4 O at 1.97 to 2.79 Å, where Sr had 8 O at 2.52 to 2.73 Å (of which 4 O are now 2.81 to 3.39 Å away), and lies 0.7 Å off the site. At a charge of 0 the defect has the localised hole. 71% of its orbital is on one O, with 14% on another O nearby. The first O's bond to P, of 1.51 Å, lengthens by 0.07 Å, and its 2 bonds to Sr, of 2.59 to 2.64 Å, lengthen by 0.24 Å. The O moves 0.23 Å relative to those neighbours. Farther out, one Li at 3.03 Å moves most, by 0.31 Å.", "At a charge of 0 the defect can capture an electron from the conduction-band bottom, which frees 3.16 eV. The atoms then move, by 3.4 amu^½ Å in mass-weighted distance, and give 1.38 eV to phonons, so the emission peaks at 1.78 eV. Of that relaxation, 0.39 eV is the correction for the cell's size, mostly for the ions' polarisation beyond it. The motion and its forces are only those within the cell. By the forces that set off that motion, the phonons' mean energy is 77 meV, and so the Huang–Rhys factor is 18. That makes the band 0.77 eV wide at half its height in the cold, and 0.81 eV at 300 K. The two states' parabolas cross 0.57 eV up, which is the classical barrier to capture without light. Any error in HSE06's gap passes into these energies. Stiff modes rule the phonons' mean energy, so the Huang–Rhys factor is a lower bound. The electron is taken from its band's edge, though by this method it first traps itself in this crystal, by 0.80 eV, which would lower the zero-phonon line by as much. In our tests in GaN, this method's emission peaks were 0.15 to 0.9 eV too low.", "By this method a hole also traps itself in the perfect crystal, by 0.93 eV, so no more than the rest of its depth binds it to the defect.", "O₂ is taken as no richer than at 1000 K and 1 bar, and all else is at 0 K. With the Fermi level less than 1.13 eV below the conduction-band bottom its energy is below zero, so it would form until it had pushed the Fermi level back."]}, "run_times": {"this_property": ["Our DFT code, r²SCAN single point (28 atoms, 36 k-points): 34 s on 4 vCPUs (Intel Xeon).", "Our DFT code, r²SCAN single point (28 atoms, 120 k-points): 10 s on 16 vCPUs (AMD EPYC).", "Our DFT code, HSE06 single point with band energies (28 atoms, 20 k-points, bands at 1 k-point): 56 s on 16 vCPUs (AMD EPYC).", "Our DFT code, r²SCAN single point with band energies (28 atoms, 60 k-points, bands at 4 k-points): 17 s on 16 vCPUs (Intel Xeon).", "Our DFT code, r²SCAN DFPT Γ-point phonons, permittivity and Born charges with their ground state (28 atoms, 36 k-points, further k-points of its own for the field's response): 4.5 min on 16 vCPUs (Intel Xeon).", "pydefect, finite-size charge corrections, 23 runs: 2 to 5 s each on 4 vCPUs (AMD EPYC), summing to 73 s.", "Its runs, timed or not, include those on the perfect crystal, and any on an element, but not those behind its hull of competing phases."]}}